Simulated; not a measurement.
{"formula": "Co2O(CO3)2", "space_group": "C2", "property": "refractive index and optical absorption", "method": {"name": "r²SCAN+U by independent particles, moved to HSE06's gap, without excitons, local fields, phonons or spin–orbit coupling", "program": "dft", "known_error": "We have no test on magnets, and in our tests on 54 other crystals with direct gaps over 1.2 eV, it missed the refractive index measured below the gap by 3% on average."}, "notes": ["In a magnet one shift for all transitions is crude, and those within an ion's own shell, which colour many such crystals, are missing.", "The onsets share the error of HSE06's gap. In our tests on 44 magnetic insulators of 3d metals, HSE06 missed the measured gap, mostly an edge of absorption, by 0.7 eV on average, and was usually too wide.", "Coordinates of k are in the reciprocal axes of the conventional cell.", "The remaining notes are on the crystal's structure and ground state.", "In our tests on oxides, the gap in r²SCAN with a U missed measured ones by 0.5 eV on average, and was about as often too wide as too narrow.", "r²SCAN+U can choose the wrong magnetic order, or give one to a crystal that really has none."], "caution": "The crystal's structure or ground state is in some doubt; see the notes after the results.", "values": {"refractive_index_at_long_wavelengths": 1.71, "electronic_permittivity": 2.93, "refractive_index_at_589_nm": 1.79, "refractive_index_at_589_nm_by_polarisation": {"at 6° from a": 1.71, "along b": 1.74, "nearly perpendicular to the ab plane": 1.92}, "birefringence_at_long_wavelengths": 0.157, "birefringence_at_589_nm": 0.213, "abbe_number": 10, "onset_of_direct_absorption_at_1_per_μm_eV": 3.1, "onset_above_band_gap_eV": 0.0, "onset_of_direct_absorption_at_10_per_μm_eV": 3.53, "direct_absorption_at_589_nm_per_μm": 0, "efficiency_of_an_ideal_solar_cell_0.5_μm_thick_by_direct_absorption_percent": 3.4}, "structure": {"cell": {"a": 13.144, "b": 8.071, "c": 10.303, "beta": 88.66}, "sites": [["Co", "4c", -0.0045, 0, 0.1671], ["Co", "4c", 0.1573, 0.4956, 0.6069], ["Co", "4c", 0.1922, 0.5301, 0.2779], ["C", "4c", -0.0156, 0.3381, 0.7355], ["C", "4c", 0.1392, 0.813, 0.7328], ["C", "4c", 0.1813, 0.8492, 0.2381], ["O", "2a", 0, -0.0042, 0], ["O", "4c", 0.0369, 0.2089, 0.7565], ["O", "4c", 0.0234, 0.4533, 0.6621], ["O", "4c", 0.1049, 0.3569, 0.2162], ["O", "4c", 0.0419, 0.8053, 0.733], ["O", "4c", 0.1366, 0.9858, 0.2233], ["O", "4c", 0.1514, 0.7147, 0.1813], ["O", "4c", 0.1947, 0.5084, 0.4456], ["O", "4c", 0.1969, 0.7008, 0.6878], ["O", "4c", 0.1762, 0.9471, 0.784], ["O", "4c", 0.2412, 0.333, 0.6881]], "relaxed_in": "r²SCAN+U (U = 2.3 eV on Co)", "starting_structure": "a calculated one from the Materials Project"}, "ground_state": {"method": "r²SCAN+U", "program": "dft", "energy_above_hull_meV_per_atom": 152, "magnetic_order": "antiferromagnetic"}, "notes_on_the_results": {"notes": ["Every transition is moved up by 1.38 eV, which makes the least direct gap 3.10 eV, as in HSE06. That is also its band gap.", "The transition across r²SCAN+U's least direct gap, at the zone-boundary point k = (0.5, 0.5, 0), is forbidden or nearly so: its Kane energy 2|p|²/m is under 0.01 eV. No transition at that point up to 3.0 eV higher has a mean Kane energy of 1 eV.", "Some polarisation reaches 1 per μm at 3.10 eV, and at 3.21 eV all of them do, a spread of 0.11 eV. The first polarisation lies at 29° from c and the last at 13° from a, 75° apart.", "Up to 10 eV, the mean ε₂, smoothed by 0.1 eV, has peaks of 3.0 at 4.3 eV and 2.8 at 9.4 eV.", "Sunlight (AM1.5G) offers 1.4 mA/cm² above the band gap of 3.10 eV, of which a film 500 nm thick on a mirror, with no reflection at its front, absorbs 1.3. With only the radiative loss of a perfect absorber with that gap, a film's efficiency would be 3.4%.", "The remaining notes are on the crystal's structure and ground state.", "The crystal's relaxation moved far from the starting structure."]}, "run_times": {"this_property": ["HSE06 single point with band energies (33 atoms, 18 k-points, bands at 4 k-points, spin-polarised): 3.9 min on 16 vCPUs (Intel Xeon).", "r²SCAN+U single point with independent-particle optics (33 atoms, 75 k-points, 267 bands, k·p interpolation between the k-points, spin-polarised): 5.5 min on 16 vCPUs (Intel Xeon).", "r²SCAN+U single point with independent-particle optics (33 atoms, 75 k-points, 1 k-point for the optics, 80 empty bands, spin-polarised): 25 min on 16 vCPUs (Intel Xeon).", "Together these used 9.1 vCPU-hours."]}}